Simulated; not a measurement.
{"formula": "Sr3Ga11", "space_group": "Immm", "property": "electric field gradients and quadrupole couplings", "method": {"name": "r²SCAN", "program": "dft", "known_error": "In our tests on 74 crystals, 83 quadrupole couplings of various elements lay typically 10% from the measured ones, and within 25% four times in five, though small ones can be far off."}, "notes": ["The gradients are for atoms at rest. Vzz is the tensor's principal value of largest size. A coupling is the size of eQVzz/h, for the isotope's tabulated quadrupole moment Q (Stone, IAEA, INDC(NDS)-0833, 2021). A site's number counts its element's sites in the structure's order."], "caution": "Some of these results are doubtful; see the notes after them.", "structure": {"cell": {"a": 4.434, "b": 10.109, "c": 13.26}, "sites": [["Sr", "2a", 0, 0, 0], ["Sr", "4i", 0, 0, 0.3177], ["Ga", "2d", 0.5, 0, 0.5], ["Ga", "4h", 0, 0.2147, 0.5], ["Ga", "8l", 0, 0.2701, 0.1509], ["Ga", "8l", 0, 0.3704, 0.3385]], "relaxed_in": "r²SCAN", "starting_structure": "a calculated one from the Alexandria database"}, "values": {"sites": {"Sr1": {"Vzz_1e21_V_per_m2": 1.56, "asymmetry": 0.46, "isotope": "87Sr", "quadrupole_coupling_size_MHz": 11.5, "highest_NQR_line_MHz": 1.88}, "Sr2": {"Vzz_1e21_V_per_m2": 1.91, "asymmetry": 0.66, "isotope": "87Sr", "quadrupole_coupling_size_MHz": 14.1, "highest_NQR_line_MHz": 2.26}, "Ga1": {"Vzz_1e21_V_per_m2": -3.64, "asymmetry": 0.67, "Vzz_axis": "along c", "isotope": "69Ga", "quadrupole_coupling_size_MHz": 15.1, "highest_NQR_line_MHz": 8.08}, "Ga2": {"Vzz_1e21_V_per_m2": -4.89, "asymmetry": 0.96, "Vzz_axis": "along b", "isotope": "69Ga", "quadrupole_coupling_size_MHz": 20.2, "highest_NQR_line_MHz": 11.6}, "Ga3": {"Vzz_1e21_V_per_m2": -5.0, "asymmetry": 0.91, "Vzz_axis": "at 59° to its shortest bond (to Ga)", "isotope": "69Ga", "quadrupole_coupling_size_MHz": 20.7, "highest_NQR_line_MHz": 11.7}, "Ga4": {"Vzz_1e21_V_per_m2": 1.3, "asymmetry": 0.99, "isotope": "69Ga", "quadrupole_coupling_size_MHz": 5.37, "highest_NQR_line_MHz": 3.1}}}, "ground_state": {"method": "r²SCAN", "program": "dft", "energy_above_hull_meV_per_atom": 94, "magnetic_order": "none"}, "notes_on_the_results": {"notes": ["By Löwdin's projections, Ga1's p orbital along the axis of Vzz holds 0.66 electrons, and the two across it 0.56 each on average; Ga2's p orbital along the axis of Vzz holds 0.72 electrons, and the two across it 0.59 each on average; Ga3's p orbital along the axis of Vzz holds 0.74 electrons, and the two across it 0.61 each on average. These counts move charge from anions to cations, so they compare only between sites with like neighbours, and to about 0.03 electron. In our tests an imbalance of under 0.2 electron followed the gradient poorly.", "At Sr1 and Sr2, a coarser mesh of k-points may change the gradient by up to a quarter, or by 0.04 × 10²¹ V/m² where it is small.", "Where the asymmetry is near 1, Vzz's sign and axis say little."]}, "run_times": {"this_property": ["r²SCAN single point with electric field gradients, 2 runs (14 atoms): 12 s (288 k-points) and 23 s (675 k-points) on 16 vCPUs (AMD EPYC).", "r²SCAN single point (14 atoms, 288 k-points): 16 s on 16 vCPUs (AMD EPYC).", "Together these used 14 vCPU-minutes."]}}